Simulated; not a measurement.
{"subject": "A step of wet etching: the Ge–H bond of GeH(GeH₃)₂–H, attacked in water by water, helped by NH₃, with 3 further water molecules", "context": "The cluster is a free molecule that stands for one site of germanium, with no lattice to hold it. The etchant is met in ammonia and the SC-1 clean. Clusters and etchants are crossed systematically, so this needn't be a workable etch, and one step's rate isn't a film's etch rate.", "cluster_smiles": "[GeH3][GeH:1]([GeH3])[H:2]", "etchant_smiles": "[OH2:3].N", "numbered_atoms": "1 is the centre, 2 leaves it, and 3 or an atom like it attacks. Protons on N, O, S and halogens are free to move, so the names are of the starting forms.", "total_charge": 0, "method": {"search": "A learned potential (OrbMol-v2), with a correction for the solvent that we fitted to DFT, searched at random for the complexes, intermediates and saddles, with protons passing directly or by way of the other molecules. It kept only paths on which the named etchant breaks the named bond, though a water may bind the centre too, and which leave the cluster's other bonds whole. So an attack by another of the molecules, on another bond or on a capping group may be faster. Most of that search ran on a quicker network that we taught to copy the potential, which then refined the lowest. All structures are closed shells, so no path by way of radicals, or of the solid's own electrons and holes, was searched.", "structures_and_vibrations": "B3LYP-D4 in PySCF, in a C-PCM continuum of water with SMD's radii (but at least 2 Å for metals), then converged the lowest candidates, followed each saddle downhill to both its ends by relaxations in short steps, and gave the vibrations, by differences of its forces. Its basis is def2-SVP on H to F, and def2-TZVP on heavier atoms without the main groups' f functions, with diffuse functions on N, chalcogens and halogens. Every structure, vibration and energy here is from DFT or beyond. ", "energies": "Final energies are single points by PySCF, in the def2-TZVPD basis with density fitting, in SMD's continuum of water at 25 °C, with SMD18's radii for Br and I and at least 2 Å for each metal. Elements past Kr have def2's scalar-relativistic core potentials, and there is no other relativity, no spin–orbit coupling and no counterpoise correction. The second continuum is C-PCM, with 1.2 times the van der Waals radii (1.32 Å for H, and at least 2.4 Å for metals) and no surface tensions. The values in a vacuum are on the same structures. There most ions with two or more negative charges don't bind their last electrons, which only the basis holds in. CCSD(T) is a composite estimate of its basis limit in a vacuum, with ωB97M-V's solvation energy added: Hartree–Fock in quadruple zeta, MP2's correlation extrapolated from triple and quadruple zeta (both by PySCF), and Psi4's DLPNO-CCSD(T) less its local MP2 in triple zeta, with its normal cut-offs, but for a tight one on pairs and looser ones on triples. The bases are jun-cc-pV(n+d)Z for H, B to F and Al to Cl, cc-pwCVnZ for the d block, and aug-cc-pwCVnZ less its highest diffuse shell for the heavier p block, with core potentials from Cu on. The d block's outer cores and the heavier p block's d shells are correlated, and other cores are frozen. On 14 small reactions of ours, the local approximation was 0.014 eV (0.6% of their mean size) from canonical CCSD(T) on average, and at most 0.04 eV (3%), and bound every complex a little too weakly.", "charges_and_bond_orders": "Charges, Wiberg's bond orders (both in intrinsic atomic orbitals) and frontier levels are ωB97M-V's in SMD. Atoms are numbered by their lines in that point's own structure, and angles are in degrees.", "free_energies": "A free energy adds to each method's energy the zero-point and thermal terms of a rigid rotor and harmonic oscillator, with Grimme's free-rotor entropy for soft modes, at 1 mol/L. Each state is the lowest arrangement that was found for it, with no symmetry number or entropy of conformers, so values are for one bond. Changes of conformer and of hydrogen bonds, the moves of protons away from an intermediate's centre or within the reactants' and products' complexes, and a metal's uptake of water are all taken to be fast.", "barriers_and_rates": "The barrier is the largest rise in free energy along the path, from the separate reactants, their complex, or any intermediate that is reached before that rise's top. B3LYP-D4, with estimated thermal terms, judges which minima off the path are so reached. But where such a minimum seemed deep enough to raise the barrier, and its way in lay within about 30 kJ/mol of that top, ωB97M-V at 25 °C settles it for all methods. Every method's barrier is along the path that is lowest by ωB97M-V, which needn't be its own lowest. Rates are Eyring's, with no tunnelling or recrossing. The continuum is that of pure water at 25 °C at every temperature, which is a rough stand-in for a hot or concentrated bath, and its own entropy is counted in the energy. Bringing molecules together costs a gas's entropy here, so a barrier from the separate reactants probably grows too fast with temperature, by roughly 15 kJ/mol in 100 K, and these rates give no reliable activation energy."}, "known_errors": "These calculations missed their check against measurements, in every method. On 31 measured rates of molecules in water, ωB97M-V's barriers are 13 kJ/mol (17%) off on average, which is over a hundredfold in rate. It orders 49 of 53 clearly different pairs of molecules' rates rightly, but its differences are about as far off as the measured ones are large. Against 19 etch rates of Si, Ge and their compounds, each taken as one site's barrier, it's 27 kJ/mol (30%) off, and orders only 16 of 21 clear pairs rightly, so it doesn't predict selectivities. Its 22 activation energies are 30 kJ/mol (51%) too low on average. No molecule tested an oxidation, fluoride's attack on Si, or any bond of Si or Ge but Si–O, and nothing tested HfO₂, ZrO₂, a low-k film or any III–V compound but AlN. For bonds of Ge, ωB97M-V rightly makes SiGe slower than Si in TMAH, but with a barrier 40 kJ/mol (46%) too high. That of Ge in H₂O₂ is 57 (83%) too high, which wrongly makes it slower than Si there, though it really etches far faster. Water's own path also runs in such a bath, so a barrier above water's doesn't mean that this etchant slows the step. In our own tests, three new searches in place of the one, with an earlier and less thorough way of following them up, moved 102 barriers by 4 kJ/mol (6%) on average, 13 of them by over 10, and by at most 26. Converging and vibrating the structures again in a triple-zeta basis on every atom moved 21 smaller cases' barriers by 1.2 kJ/mol (1.4%) on average, and by at most 4. The forces leave out the grid's response. Adding it, on a finer grid, moved 34 structures' free energies by 0.3 kJ/mol on average (0.4% of a typical barrier), and by at most 3.", "separate_reactants": {"about": "The zero of every level is the cluster alone at 1 mol/L, and the etchant together with its waters at 1 mol/L, each in the continuum.", "cluster": {"centre": "Ge2", "centre's_charge": 0.15, "centre's_neighbours": [{"atoms": "Ge2–H7", "group": "H, which leaves", "length_ang": 1.546, "bond_order": 0.97, "charge": -0.08}, {"atoms": "Ge2–Ge1", "group": "GeH₃", "length_ang": 2.437, "bond_order": 0.99, "charge": 0.28, "angle_from_the_leaving_atom": 110}, {"atoms": "Ge2–Ge3", "group": "GeH₃", "length_ang": 2.437, "bond_order": 0.99, "charge": 0.28, "angle_from_the_leaving_atom": 110}, {"atoms": "Ge2–H8", "group": "H", "length_ang": 1.546, "bond_order": 0.97, "charge": -0.08, "angle_from_the_leaving_atom": 107}], "highest_filled_eV": -9.348, "lowest_empty_eV": 1.337}, "etchant_with_its_waters": {"molecules": "NH₃ + 4 H₂O", "highest_filled_eV": -10.638, "imaginary_modes_counted_as_real_per_cm": ["34i"]}}, "mechanism": "direct: no adduct of the new group was found to lie on the path", "lowest_path_found": [{"point": "the reactants' complex", "molecules": "Ge₃H₈ + NH₃ + 4 H₂O", "free_energy_at_25_C_kJ_per_mol": {"ωB97M-V": 25.9, "PBE0-D3(BJ)": 24.6, "r²SCAN-D4": 26.3, "LC-ωPBE-D3(BJ)": 23.6, "ωB97M-V in C-PCM": 42.7}, "energy_without_thermal_terms_by_ωB97M-V_kJ_per_mol": -29.5, "centre": "Ge2", "centre's_charge": 0.14, "centre's_neighbours": [{"atoms": "Ge2–H4", "group": "H, which leaves", "length_ang": 1.542, "bond_order": 0.97, "charge": -0.08}, {"atoms": "Ge2–Ge1", "group": "GeH₃", "length_ang": 2.436, "bond_order": 1.0, "charge": 0.27, "angle_from_the_leaving_atom": 111}, {"atoms": "Ge2–Ge3", "group": "GeH₃", "length_ang": 2.438, "bond_order": 0.99, "charge": 0.27, "angle_from_the_leaving_atom": 110}, {"atoms": "Ge2–H13", "group": "H", "length_ang": 1.546, "bond_order": 0.97, "charge": -0.07, "angle_from_the_leaving_atom": 107}]}, {"point": "saddle 1", "what": "Between the two ends of its descents, Ge2–O7 forms, Ge2–H4 breaks and H20 moves from N6 to H4.", "unstable_mode_per_cm": "1285i", "that_mode_mostly_changes": ["N6–H20", "H4–H20"], "free_energy_at_25_C_kJ_per_mol": {"ωB97M-V": 149.1, "PBE0-D3(BJ)": 137.4, "r²SCAN-D4": 128.1, "LC-ωPBE-D3(BJ)": 147.0, "ωB97M-V in C-PCM": 151.1}, "energy_without_thermal_terms_by_ωB97M-V_kJ_per_mol": 107.4, "centre": "Ge2", "centre's_charge": 0.43, "centre's_neighbours": [{"atoms": "Ge2–H4", "group": "H₂, which leaves", "length_ang": 2.021, "bond_order": 0.28, "charge": -0.29}, {"atoms": "Ge2–Ge1", "group": "GeH₃", "length_ang": 2.435, "bond_order": 0.96, "charge": 0.27, "angle_from_the_leaving_atom": 84}, {"atoms": "Ge2–Ge3", "group": "GeH₃", "length_ang": 2.437, "bond_order": 0.97, "charge": 0.26, "angle_from_the_leaving_atom": 83}, {"atoms": "Ge2–O7", "group": "OH", "length_ang": 1.982, "bond_order": 0.49, "charge": -0.84, "hydrogen_bonds_accepted": 2, "angle_from_the_leaving_atom": 174}, {"atoms": "Ge2–H13", "group": "H", "length_ang": 1.538, "bond_order": 0.94, "charge": -0.09, "angle_from_the_leaving_atom": 83}], "other_changing_bonds": [{"atoms": "H4–H20", "length_ang": 1.025, "bond_order": 0.43}, {"atoms": "N6–H20", "length_ang": 1.321, "bond_order": 0.42}]}, {"point": "the products' complex", "molecules": "Ge₃H₈O + NH₃ + H₂ + 3 H₂O", "free_energy_at_25_C_kJ_per_mol": {"ωB97M-V": 25.5, "PBE0-D3(BJ)": 29.1, "r²SCAN-D4": 19.9, "LC-ωPBE-D3(BJ)": 26.1, "ωB97M-V in C-PCM": 31.9}, "energy_without_thermal_terms_by_ωB97M-V_kJ_per_mol": -2.5, "centre": "Ge2", "centre's_charge": 0.55, "centre's_neighbours": [{"atoms": "Ge2–H4", "group": "H₂, which leaves", "length_ang": 5.602, "bond_order": 0, "charge": 0.0}, {"atoms": "Ge2–Ge1", "group": "GeH₃", "length_ang": 2.438, "bond_order": 0.98, "charge": 0.27}, {"atoms": "Ge2–Ge3", "group": "GeH₃", "length_ang": 2.441, "bond_order": 0.96, "charge": 0.26}, {"atoms": "Ge2–O9", "group": "OH", "length_ang": 1.84, "bond_order": 0.73, "charge": -0.83, "hydrogen_bonds_accepted": 2}, {"atoms": "Ge2–H13", "group": "H", "length_ang": 1.549, "bond_order": 0.93, "charge": -0.09}]}], "barrier": {"at_25_C_kJ_per_mol": {"ωB97M-V": 149.1, "PBE0-D3(BJ)": 137.4, "r²SCAN-D4": 128.1, "LC-ωPBE-D3(BJ)": 147.0, "ωB97M-V in C-PCM": 151.1}, "range_over_the_methods_kJ_per_mol": 23.0, "that_range_as_percent_of_ωB97M-V's_barrier": 15, "by_ωB97M-V_it_runs": "from the separate reactants to saddle 1", "its_parts_by_ωB97M-V_kJ_per_mol": {"energy_in_a_vacuum": 100.9, "the_continuum": 6.5, "zero_point_energy": -9.1, "thermal_enthalpy": 2.3, "minus_T_times_entropy": 48.4}, "the_same_rise_by_the_structures'_B3LYP-D4_kJ_per_mol": 145.5}, "rates": [{"celsius": 25, "barrier_by_ωB97M-V_kJ_per_mol": 149.1, "log10_of_the_rate_per_second_with_1_mol_per_L_of_etchant": {"ωB97M-V": -13.3, "PBE0-D3(BJ)": -11.3, "r²SCAN-D4": -9.6, "LC-ωPBE-D3(BJ)": -13.0, "ωB97M-V in C-PCM": -13.7}, "log10_of_the_dilute_rate_constant_from_the_separate_reactants_by_ωB97M-V_L_per_mol_s": -13.3}, {"celsius": 80, "barrier_by_ωB97M-V_kJ_per_mol": 158.8, "log10_of_the_rate_per_second_with_1_mol_per_L_of_etchant": {"ωB97M-V": -10.6, "PBE0-D3(BJ)": -8.9, "r²SCAN-D4": -7.5, "LC-ωPBE-D3(BJ)": -10.3, "ωB97M-V in C-PCM": -10.9}}], "net_reaction": {"about": "That bond's reaction with the neutral reagent, between separate molecules in the continuum with no explicit water, each at 1 mol/L but for water, which is pure. Against eight measured equilibria, ωB97M-V's net reactions are 28 kJ/mol (109%) too favourable for the four in which HF replaces a borate's OH, and 6 (47%) off on average for the rest.", "smiles": "O + [GeH3][GeH2][GeH3] >> [H][H] + [OH][GeH]([GeH3])[GeH3]", "free_energy_at_25_C_kJ_per_mol": {"ωB97M-V": 6.4, "PBE0-D3(BJ)": 11.6, "r²SCAN-D4": 1.1, "LC-ωPBE-D3(BJ)": 10.6, "CCSD(T)": 9.6, "ωB97M-V in C-PCM": 5.1}, "energy_without_thermal_terms_by_ωB97M-V_kJ_per_mol": 19.8}, "starts_in_the_search": 9501, "series": ["Ge–H, with H or GeH₃ on the centre, in which what changes is the number of GeH₃ groups on the centre", "MH–H with two M′H₃ groups, in which what changes is the elements M and M′", "GeH(GeH₃)₂–H with each etchant"], "structures_ang": {"the separate cluster": ["Ge 0.078 -1.775 1.013", "Ge -0.942 0.286 0.205", "Ge 0.616 1.564 -1.163", "H 1.325 -1.458 1.865", "H -0.905 -2.591 1.881", "H 0.518 -2.656 -0.175", "H -2.202 -0.053 -0.624", "H -1.400 1.145 1.406", "H -0.028 2.865 -1.689", "H 1.074 0.728 -2.376", "H 1.867 1.945 -0.344"], "the reactants' complex": ["Ge 1.644 -0.439 2.194", "Ge 0.455 1.429 1.178", "Ge 1.950 2.632 -0.326", "H -0.785 0.932 0.408", "O -1.175 -2.019 -0.635", "N -1.963 -1.676 1.930", "O -0.273 1.155 -3.069", "O 1.042 -0.867 -1.755", "O -2.616 -0.151 -2.159", "H 2.006 -1.493 1.127", "H 0.814 -1.131 3.296", "H 2.957 0.062 2.832", "H -0.040 2.390 2.284", "H 1.164 3.499 -1.335", "H 2.888 3.560 0.475", "H 2.825 1.646 -1.126", "H -1.290 -2.957 -0.850", "H 0.281 0.499 -2.577", "H -1.279 -1.994 2.620", "H -2.846 -2.143 2.148", "H 1.655 -0.582 -1.061", "H -0.109 2.003 -2.629", "H -1.454 -1.919 0.338", "H 0.294 -1.302 -1.275", "H -2.104 -0.677 2.103", "H -2.166 -0.843 -1.625", "H -1.873 0.385 -2.511"], "saddle 1": ["Ge 3.059 -0.494 -1.029", "Ge 0.787 -0.002 -0.305", "Ge 0.247 2.275 0.377", "H 1.571 -0.120 1.554", "O -2.663 0.394 -1.167", "N -0.152 -0.430 3.116", "O -0.150 -0.014 -2.052", "O -2.698 -0.103 1.563", "O 0.289 -2.403 -3.229", "H 3.196 -0.404 -2.565", "H 3.480 -1.913 -0.590", "H 4.042 0.512 -0.394", "H -0.088 -1.169 0.183", "H -0.657 2.294 1.627", "H -0.471 3.049 -0.751", "H 1.550 3.027 0.725", "H -1.754 0.277 -1.560", "H -2.876 1.329 -1.305", "H -1.054 -0.339 2.622", "H 0.835 -0.262 2.255", "H -2.661 0.059 0.589", "H -0.097 -1.355 3.551", "H 0.167 0.695 -2.632", "H -3.329 -0.830 1.669", "H -0.099 0.278 3.852", "H -0.577 -2.832 -3.290", "H 0.104 -1.519 -2.812"], "the products' complex": ["Ge 1.413 2.372 1.059", "Ge 1.680 0.398 -0.345", "Ge 1.495 0.828 -2.741", "H -2.826 -2.811 0.542", "O -2.033 0.725 -0.031", "N 0.103 -2.809 -1.574", "O -1.989 1.343 2.650", "O -0.268 -0.933 2.794", "O 0.267 -0.694 0.101", "H 1.364 1.991 2.551", "H 0.113 3.112 0.689", "H 2.604 3.324 0.828", "H 2.965 -0.394 0.003", "H 1.611 -0.483 -3.546", "H 0.122 1.464 -3.039", "H 2.599 1.796 -3.213", "H -1.842 1.489 -0.596", "H -2.267 -2.341 0.754", "H 0.985 -2.985 -2.062", "H -0.600 -2.633 -2.296", "H -0.161 -3.683 -1.114", "H -1.415 2.117 2.756", "H -2.043 1.206 1.671", "H -0.027 -0.926 1.838", "H -0.865 -0.159 2.875", "H -1.197 0.187 -0.039", "H 0.212 -1.503 -0.513"]}, "run_times": ["search by a learned potential (OrbMol-v2) plus a model of solvation (27 atoms): 1,172 s on 32 vCPUs (AMD EPYC).", "convergence of saddles, with the descents to their ends, by B3LYP-D4 in C-PCM water, in PySCF (27 atoms): 1,003 s on 8 vCPUs (AMD EPYC).", "relaxation of the lowest candidates by B3LYP-D4 in C-PCM water, in PySCF, 2 runs (27 atoms): 499 to 535 s each on 8 vCPUs (AMD EPYC).", "vibrations by B3LYP-D4 in C-PCM water, in PySCF, 4 runs (12 to 27 atoms): 214 to 1,128 s each on 16 vCPUs (AMD EPYC, Intel Xeon).", "search by a learned potential (OrbMol-v2) plus a model of solvation, 3 runs (11 to 16 atoms): 18 to 433 s each on 16 vCPUs (AMD EPYC).", "relaxation of the lowest candidates by B3LYP-D4 in C-PCM water, in PySCF, 5 runs (2 to 16 atoms): 12 to 155 s each on 4 vCPUs (AMD EPYC).", "vibrations by B3LYP-D4 in C-PCM water, in PySCF, 4 runs (2 to 16 atoms): 4 to 267 s each on 4 vCPUs (AMD EPYC).", "search by a learned potential (OrbMol-v2) plus a model of solvation, 2 runs (2 to 3 atoms): 10 to 13 s each on 4 vCPUs (AMD EPYC).", "def2-TZVPD single points in PySCF, in four functionals in SMD water, and in ωB97M-V also in C-PCM and a vacuum, 8 runs (2 to 27 atoms): 5 to 1,157 s each on 4 vCPUs (AMD EPYC, Intel Xeon)."]}